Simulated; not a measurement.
{"formula": "YAuS2", "space_group": "R-3m", "property": "point defect", "of": {"defect": "S vacancy"}, "method": {"name": "DD-RSH-CAM supercell at one k-point, with the atoms held where r²SCAN+rVV10 left them after a search in PBEsol, and corrected for its size", "program": "VASP 6.6.1, with our DFT code for the band gap and the permittivities, and pydefect 0.10.1 for the correction", "known_error": "Seven anion vacancies' levels were 0.2 eV from measured ones on average."}, "notes": ["Charges from +2 to 0 were calculated, in a supercell of 48 atoms whose images lie 11.2 Å apart. There, at one mean-value k-point, away from Γ, VASP relaxed eight defect structures with PBEsol, and then, with r²SCAN+rVV10, the best at each charge that the defect held. A relaxation stops, often at its first step in the second functional, once it is predicted to gain under 4 meV more in the first or 8 meV in the second, and that gain is counted. One that runs out of steps may have up to 50 meV left. The size correction (after Kumagai and Oba) uses a static permittivity of 9.0 to 10.0 by axis.", "The remaining notes are on the crystal's structure and ground state.", "The gap in r²SCAN+rVV10 is typically 20 to 30% too narrow, by our tests.", "With spin–orbit coupling a gap in r²SCAN+rVV10 is usually too narrow, so it needn't be nearer the real one than the gap without."], "caution": "Some of these results are doubtful; see the notes after them.", "values": {"host_band_gap_eV": 3.38, "stable_charges": null, "transition_levels": [{"charges": "+2/0", "above_valence_band_eV": 1.03, "below_conduction_band_eV": 2.35}]}, "structure": {"cell": {"a": 4.06, "c": 22.081}, "sites": [["Y", "3a", 0, 0, 0], ["Au", "3b", 0, 0, 0.5], ["S", "6c", 0, 0, 0.3968]], "relaxed_in": "r²SCAN+rVV10", "starting_structure": "a calculated one from the Alexandria database"}, "ground_state": {"method": "r²SCAN+rVV10", "program": "our DFT code", "energy_above_hull_meV_per_atom": 78, "magnetic_order": "none"}, "notes_on_the_results": {"notes": ["VASP then ran DD-RSH-CAM on three of the defect's structures and on the perfect cell, with the atoms held. Those are the states that were stable in r²SCAN or might become so, and the hybrid hasn't tested any other charge. The valence-band top is the perfect cell's highest level, moved by r²SCAN's step from its k-point to the true top, and the gap of 3.4 eV is DD-RSH-CAM's by our DFT code. These values leave out spin–orbit coupling, which narrows the ground state's gap by 0.18 eV. DD-RSH-CAM's share of exact exchange falls from 100% at short range to 18% at long range, which is the inverse of the crystal's electronic permittivity, and is half way between at 0.4 Å. Where a band edge is made of d levels whose shell isn't full, DD-RSH-CAM's gap can be far too wide: by 1 to 3 eV in the monoxides from MnO to NiO (Liu et al., 2020, J. Phys.: Condens. Matter 32, 015502). In our tests it is 0.7 eV too wide in TiO₂, whose shell is empty, and in LiCoO₂, whose cobalt has no moment, it is 6.5 eV where HSE06 gives 4.2.", "The study in r²SCAN has these doubts. A separate search, for the crystal's doping limits, found this defect lower, with a formation energy at the valence-band top of 4.84 eV at a charge of −1 and 6.85 eV at −2. So which charges are stable isn't settled, nor is any level or energy that this undercuts. The hybrid ran only on its structures, so a level beside a charge of −1 and −2 isn't settled here either.", "As the Fermi level rises through the gap, the defect's charge seems to go from +2 to 0. (+2/0) lies 1.03 eV above the valence-band top and 2.35 eV below the conduction-band bottom. It takes more than one electron at once (negative U), and there the charge +1 lies 1.25 eV higher. No negative state was found to be stable in the gap.", "Counting from the valence-band top, the study from r²SCAN+rVV10's energies, in HSE06's gap of 2.8 eV, has (+2/0) at 0.50 eV. That puts (+2/0) 2.26 eV below HSE06's conduction-band bottom.", "At a charge of +2, one Au atom nearby moves 2.7 Å away from the site, and then has 3 S at 2.37 to 2.68 Å and 2 Au at 2.83 Å. At a charge of 0, one Au atom nearby moves 1.9 Å, into the empty site, and then has 3 Y at 3.01 Å.", "No run was made at a negative charge, since the search stops where PBEsol shows no level of the defect's own for more electrons, so such a state isn't ruled out.", "At a charge of 0 it has in effect become Au on S's site beside a vacancy of Au. No barrier to that change was calculated, so a plain vacancy may persist, with other levels. Only the nearest neighbours are listed, so longer bonds may be left out.", "The remaining notes are on the crystal's structure and ground state.", "Another structure of this formula, one built by analogy with a form of YCuS₂, in space group Pnma, lies 37 meV per atom below the crystal."]}, "run_times": {"this_property": ["Our DFT code, r²SCAN DFPT permittivity and Born charges with their ground state (4 atoms, 196 k-points, further k-points of its own for the field's response): 19 s on 4 vCPUs (Intel Xeon).", "Our DFT code, RPA@r²SCAN dielectric matrix at one q-point with its ground state (4 atoms, 4 k-points, 943 empty bands, 150 eV screening cutoff): 9 s on 16 vCPUs (Intel Xeon).", "Our DFT code, DD-RSH-CAM single point (4 atoms, 100 k-points): 28 s on 16 vCPUs (Intel Xeon).", "Our DFT code, DD-RSH-CAM's screened stand-in single point with band energies (4 atoms, 100 k-points, bands at 4 k-points): 66 s on 16 vCPUs (Intel Xeon).", "Our DFT code, r²SCAN single point, 2 runs (4 atoms): 4 s (100 k-points) and 7 s (400 k-points) on 4 vCPUs (AMD EPYC).", "Our DFT code, r²SCAN single point with band energies, 4 runs (4 atoms): from 5 s (100 k-points, bands at 18 k-points) to 7 s (196 k-points, bands at 4 k-points) on 4 vCPUs, summing to 24 s.", "Our DFT code, HSE06 single point with band energies (4 atoms, 100 k-points, bands at 4 k-points): 24 s on 16 vCPUs (Intel Xeon).", "Our DFT code, r²SCAN DFPT Γ-point phonons, permittivity and Born charges with their ground state (4 atoms, 196 k-points, further k-points of its own for the field's response): 47 s on 4 vCPUs (Intel Xeon).", "pydefect, finite-size charge corrections, 9 runs: 2 to 3 s each on 4 vCPUs, summing to 20 s.", "Its runs, timed or not, include those on the perfect crystal, and the semilocal search for the defect's structures."]}}